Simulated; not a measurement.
{"formula": "NaDySe2", "space_group": "R-3m", "property": "point defect", "of": {"defect": "interstitial Na"}, "method": {"name": "r²SCAN+rVV10 supercell at one k-point, searched from several starting structures in PBEsol, corrected for its size, and set against HSE06's band edges", "program": "VASP 6.6.1, with our DFT code for the band edges and the permittivity, and pydefect 0.10.1 for the correction"}, "notes": ["Charges from +1 to −1 were calculated, in a supercell of 48 atoms whose images lie 11.0 Å apart. There, at one mean-value k-point, away from Γ, VASP relaxed six defect structures with PBEsol, and then, with r²SCAN+rVV10, the best at each charge that the defect held. A relaxation stops, often at its first step in the second functional, once it is predicted to gain under 4 meV more in the first or 8 meV in the second, and that gain is counted. One that runs out of steps may have up to 50 meV left. The size correction (after Kumagai and Oba) uses a static permittivity of 8.8 to 15.2 by axis.", "Only its likeliest places were calculated, so a lower one may have been missed. Only the nearest neighbours are listed, so longer bonds may be left out. HSE06 often makes so wide a gap too narrow, by a few tenths of an eV or, in the widest, by over 2 eV, so levels may lie further from one edge or both than is given, and one just inside the true gap may be missed. The edges' error also passes into the formation energies of charged states, and of those with a shallow or localised carrier.", "The remaining notes are on the crystal's structure and ground state.", "Dy is calculated as trivalent, with its 4f electrons held in the core, so their moment and levels are left out. Its PAW file is pslibrary's, regenerated with an added f projector that was set by agreement with VASP.", "The gap in r²SCAN+rVV10 is usually too narrow, but the 4f levels that are left out, above all Pr's and Tb's, can really lie inside a wide gap, and make the real one narrower still."], "values": {"host_band_gap_eV": 2.62, "stable_charges": [1, 0], "transition_levels": [{"charges": "+1/0", "above_valence_band_eV": 2.58, "below_conduction_band_eV": 0.04, "kind": "shallow donor"}], "formation_energy_with_fermi_level_at_valence_band_top_eV": {"+1": -1.19, "0": 1.39}, "formation_energy_with_fermi_level_in_mid_gap_eV": 0.12, "growth_for_these_energies": {"favours_the_defect": "most", "chemical_potentials_from_elements_at_0_K_eV": {"Na": 0.0}, "in_equilibrium_with": ["elemental Na"]}, "opposite_growth": {"chemical_potentials_from_elements_at_0_K_eV": {"Na": -2.38}, "in_equilibrium_with": ["elemental Se", "solid Dy₈Se₁₅ (structure by analogy)"], "adds_to_formation_energy_eV": 2.38}}, "structure": {"cell": {"a": 4.103, "c": 20.584}, "sites": [["Na", "3a", 0, 0, 0], ["Dy", "3b", 0, 0, 0.5], ["Se", "6c", 0, 0, 0.2442]], "relaxed_in": "r²SCAN+rVV10", "starting_structure": "a calculated one from the Materials Project"}, "ground_state": {"method": "r²SCAN+rVV10", "program": "our DFT code", "energy_above_hull_meV_per_atom": 0, "magnetic_order_without_4f_moments": "none"}, "notes_on_the_results": {"notes": ["Aligned by the mean electrostatic potential, HSE06's valence-band top lies 0.27 eV below r²SCAN+rVV10's, and its conduction-band bottom 0.16 eV above r²SCAN+rVV10's, whose gap is 2.19 eV with the supercell's settings. The 4f electrons of Dy are held in the core, so any band edge, level or trapping that they would bring is left out. Unless it is said below, a deep level stays put while those edges move, so its depth changes by that edge's shift.", "The level (+1/0) is shallow: no deeper state of its electron was found by a search that began in PBEsol, and a hydrogen-like model with a calculated band mass of 0.48 free-electron masses binds it by roughly 0.04 eV.", "At a charge of +1, it has 4 Se at 2.56 to 2.72 Å and 3 Na at 2.86 Å.", "With the Fermi level less than 1.19 eV above the valence-band top its energy is below zero, so it would form until it had pushed the Fermi level back."], "on_the_method": {"known_error": "This sort of defect wasn't checked systematically, but donors' levels deeper than 0.1 eV were 0.4 eV from measured ones on average, and anion vacancies' 0.6 eV; formation energies were 0.5 eV off for Schottky and Frenkel pairs, nearly all in halides, and a like calculation of neutral oxygen vacancies was 0.8 eV off."}}, "run_times": {"this_property": ["Our DFT code, r²SCAN single point, 2 runs (4 atoms): 6 s (108 k-points) and 8 s (400 k-points) on 4 vCPUs (AMD EPYC).", "Our DFT code, r²SCAN single point with band energies, 3 runs (4 atoms): from 6 s (108 k-points, bands at 8 k-points) to 7 s (196 k-points, bands at 4 k-points) on 4 vCPUs (AMD EPYC), summing to 20 s.", "Our DFT code, HSE06 single point (4 atoms, 108 k-points): 13 s on 16 vCPUs (AMD EPYC).", "Our DFT code, r²SCAN DFPT Γ-point phonons, permittivity and Born charges with their ground state (4 atoms, 108 k-points, 864-point k-mesh for the field's response in a reduced basis, 1,176-point k-mesh for the sum of the electric susceptibility): 4.5 min on 4 vCPUs (AMD EPYC).", "pydefect, finite-size charge corrections, 6 runs: 2 to 3 s each on 4 vCPUs (AMD EPYC), summing to 14 s.", "Its runs, timed or not, include those on the perfect crystal, and any on an element, but not those behind its hull of competing phases."]}}